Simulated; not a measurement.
{"formula": "Li7IrO6", "space_group": "R3", "property": "band gap", "method": {"name": "HSE06, without phonons or spin–orbit coupling", "program": "dft", "known_error": "In our one test on a magnet of a 4d or 5d metal HSE06's gap was about 2 eV wider than the measured one, and in 44 magnetic insulators of 3d metals it missed by 0.7 eV on average."}, "notes": ["Whether the gap is direct is judged in the zone of the magnetic cell, which is twice as large as the crystal's primitive cell and folds its bands.", "Spin–orbit coupling, which is left out, may change this gap.", "An atomic sphere holds only a third to three quarters of a 4d or 5d ion's spin.", "The remaining notes are on the crystal's structure and ground state.", "The magnetic orders were compared without spin–orbit coupling, which is strong on Ir, and can change which is lowest.", "r²SCAN can choose the wrong magnetic order, or give one to a crystal that really has none."], "caution": "Some of these results are doubtful; see the notes after them.", "values": {"band_gap_eV": 1.6, "gap_type": "indirect", "least_direct_gap_eV": 1.65, "band_gap_with_spin_orbit_eV": null, "sizes_of_the_largest_moments_within_atomic_spheres_μB": {"Ir": 0.9, "O": 0.17}}, "structure": {"cell": {"a": 5.52, "c": 14.197}, "sites": [["Li", "3a", 0, 0, 0], ["Li", "9b", 0.0102, 0.6229, 0.4564], ["Li", "9b", 0.0116, 0.2848, 0.5682], ["Ir", "3a", 0, 0, 0.3461], ["O", "9b", 0.0461, 0.3743, 0.0944], ["O", "9b", 0.0528, 0.7007, 0.9317]], "relaxed_in": "r²SCAN", "starting_structure": "a calculated one from the Open Quantum Materials Database"}, "ground_state": {"method": "r²SCAN", "program": "dft", "energy_above_hull_meV_per_atom": 34, "band_gap_eV": 0.35, "band_gap_with_spin_orbit_eV": 0.34, "magnetic_order": "antiferromagnetic"}, "notes_on_the_results": {"notes": ["HSE06 can hold up moments and open a false gap in a compound of a 4d or 5d metal that is really a metal, as many ruthenates and molybdates are.", "HSE06 with spin–orbit coupling isn't set up here for magnets. The change that the coupling makes in r²SCAN would leave a gap of 1.59 eV, but what it does to this partly filled shell there needn't hold in HSE06.", "The remaining notes are on the crystal's structure and ground state.", "In its magnetic order, a distortion strains the crystal by up to 1.8% and shifts atoms by up to 0.07 Å, which is averaged out in the structure that is given.", "By the formula's charges, its Ir has four 5d electrons, and in an octahedron spin–orbit coupling usually leaves such an ion with no moment (J = 0). So the real crystal may well have no moments on Ir, and no order of them. In our tests K₂OsBr₆ and Ba₂YIrO₆ kept their moments even with the coupling, though both are really non-magnetic (Warzanowski et al., doi:10.1103/PhysRevB.108.125120, 2023; and Hammerath et al., arXiv:1707.06027, 2017)."]}, "run_times": {"this_property": ["HSE06 single point with band energies (28 atoms, 36 k-points, bands at 10 k-points, spin-polarised): 2.2 min on 16 vCPUs (Intel Xeon)."]}}